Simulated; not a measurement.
{"step": "W(C6H6)2* → W(C6H6)* + C6H6*", "abbreviations": {"C6H6": "benzene, C6H6"}, "face": "W(110)", "about": "Part of a network of reactions for the thermal atomic layer deposition of W on itself. The slab was cut from the crystal at rev-vdW-DF2's lattice (a = 3.172 Å), and is 6.7 Å thick, with its lowest 50% of atoms held. In rev-vdW-DF2's tests of this slab with Cl, CO and an adatom, a finer k-mesh than the energies' moved an energy of adsorption by up to 0.04 eV (2.1%), a wider cell (where the site was the same) by 0.010 eV (0.5%), and more held layers by 0.02 eV (0.8%), where the percentages are of those energies' mean size.", "method": "Plane-wave PAW DFT in our DFT code. rev-vdW-DF2 made the structures and vibrations, from starts that learned potentials proposed, and r²SCAN+rVV10, optB88-vdW and RPBE are single points on those structures. optB88-vdW is close kin to rev-vdW-DF2, so their agreement shows little, and RPBE has no dispersion, so it binds large fragments too weakly. A star marks what is adsorbed. Each fragment is alone in its cell on a clean face, where a film that grows is crowded and rough. Energies are electronic, with no zero-point energy unless they say so. The slab is W100, with its lowest 50 atoms held, in a cell of 1.78 nm² by 27.5 Å, with a dipole correction. Its k-mesh is 2×2 shifted for structures and 3×3 shifted for energies, which are extrapolated from a Gaussian smearing of 0.2 eV. Each energy had a search for lower electronic states. rev-vdW-DF2's also tested for a magnet, and the other methods have spin only where it found one. Wavenumbers are with the slab held still, so by the reduced mass the stretch of a bond to one of its atoms is too low, by up to about half where that atom is much the lighter. Reactants and products are each at their lowest found, and apart, from runs that aren't among those timed here. For a metal complex that any cycle doses, a whole silane, H2, O2, O3 and N2O, that is only among the forms in which it lands from the gas. Free molecules and solids were relaxed in rev-vdW-DF2 too, in cells and meshes of their own, and each method has one cutoff for them and the slab. Atoms count as bonded within 1.22 times the sum of their covalent radii plus 0.1 Å, and hollows of different stacking aren't told apart.", "search": "The learned potential PET-MAD began 64 scans, and refined the lowest. Another learned potential climbed from 32 copies of the lowest tops. DFT tried 4 of the lowest paths, and a lower one may exist. Moves between sites and conformers are taken to be faster than the step. One calculator jumped between all these structures, which is the likely cause of any warning on its trajectory's energy.", "known_errors": ["Against 15 barriers of small molecules on Ru, Rh, Ir and NiAl, derived from measurements (three are those of functionals that match molecular beams, one of them RPBE), the mean absolute error was 0.41 eV (46% of the mean size) in rev-vdW-DF2, 0.50 (55%) in r²SCAN+rVV10, 0.35 (39%) in optB88-vdW and 0.16 (18%) in RPBE. On average rev-vdW-DF2 put the 7 from the gas 0.56 eV (77%) too low, the 5 splittings on the surface 0.29 eV (31%) too low and the 3 recombinations 0.28 eV (22%) too high. In rev-vdW-DF2, 29 differences between them of over 0.2 eV (0.87 on average) were 58% off, and 86% had the right sign. So rev-vdW-DF2 missed our pass mark (0.2 eV and 25%, with differences under 50% off and 85% right in sign). RPBE met it. Trends between faces are barely tested. No measured case had a halogen, a precursor or a large ligand, or was on Mo or a silicide.", "In all 26 whole reactions that were checked against tabulated enthalpies (of metal halides, carbonyls and RuO₄), all four methods put the way from the gaseous precursor to the film too far uphill, by a mean 1.6 to 1.9 eV a molecule (47% to 57% of the mean size). Their spread doesn't show this error, and how it's shared among the steps is unknown.", "A random 162 steps were searched again on PET-MAD alone, about three times as hard and from another seed. In rev-vdW-DF2 its top was over 0.1 eV lower (about 14% of a typical barrier) in 24, and that much higher in 11. Only 10 of the lower ones were converged saddles that lead to the products, and those were at most 0.5 eV lower.", "As a test of the program alone, VASP made r²SCAN+rVV10 single points on the same structures for 1099 steps of smaller fragments without spin. Its barriers differed from our DFT code's by a mean 0.004 eV (0.6% of their mean size), and by at most 0.03."], "outcome": "On the lowest proposed path DFT couldn't converge this step's saddle, so the barrier is only an estimate, which may be too high or too low. The top is no stationary point: DFT relaxed it with its reacting coordinates held where PET-MAD's path was highest, and with springs on any other bond within the adsorbate that was about to part. Its distances from the slab were held too, as a first relaxation slid away from that point or was otherwise unsound. ", "reaction_energy_eV": {"rev-vdW-DF2": -4.34, "r²SCAN+rVV10": -4.84, "optB88-vdW": -4.17, "RPBE": -3.4, "range": "1.44 eV, 34% of their mean size (0.67 eV without RPBE)", "signs": "agree"}, "in_rev-vdW-DF2": {"apart": {"W(C6H6)2*": "C to 1 W (×5); C to 3 W", "W(C6H6)*": "W to 4 W; C to 2 W (×2); C to 1 W (×3); C to 3 W", "C6H6*": "C to 2 W (×2); C to 1 W (×3); C to 3 W"}, "at_the_top": {"bonds_to_the_slab_Å": {"C14–W(s)": [2.17], "C16–W(s)": [2.42, 2.45], "C18–W(s)": [2.23], "C20–W(s)": [2.42, 2.5], "C22–W(s)": [2.15], "C24–W(s)": [2.5, 2.51]}, "own_bonds_Å": {"W1–C2": 2.21, "W1–C4": 2.18, "C2–C4": 1.44, "W1–C6": 2.17, "C4–C6": 1.44, "W1–C8": 2.18, "C6–C8": 1.44, "W1–C10": 2.19, "C8–C10": 1.44, "W1–C12": 2.2, "C2–C12": 1.43, "C10–C12": 1.44, "W1–C16": 2.62, "C14–C16": 1.49, "W1–C18": 2.09, "C16–C18": 1.51, "C18–H19": 1.16, "C18–C20": 1.49, "C20–C22": 1.48, "C14–C24": 1.46, "C22–C24": 1.46}, "bader_charge_e": -1.01, "bader_charges_e": {"W1": 1.27, "C2": -0.16, "C4": -0.16, "C6": -0.16, "C8": -0.16, "C10": -0.17, "C12": -0.16, "C14": -0.23, "C16": -0.39, "C18": -0.53, "C20": -0.28, "C22": -0.22, "C24": -0.21}, "work_function_eV": {"clean": 5.04, "with_it": 4.14}, "d_band_centre_of_the_bonded_atoms_when_clean_eV": 0.01, "largest_move_of_a_slab_atom_Å": 0.15, "wavenumbers_cm-1": "17 27 47 63 70 76 121 161 217 244 313 346 350 385 391 434 436 508 512 532 553 579 604 616 621 667 695 733 736 775 778 786 798 811 813 829 840 851 869 904 944 967 969 977 987 992 1032 1084 1099 1106 1107 1176 1191 1241 1268 1284 1286 1333 1378 1380 1385 1427 1434 2321 2640 2875 3004 3037 3069 3089 3097 3098 3103 3110 3115"}}, "notes": ["W(C6H6)2* is taken as it lands from the gas, with no full bond from its W to the slab. A form with one may be much lower, and may be the one in which it lands on another face.", "Whatever has over nine atoms other than H is in a wider cell than the rest. Each energy is taken against its own cell's clean slab."], "notes_on_the_results": {"doubts": ["W(C6H6)* has a ring that lies on the slab, and holds its W by only one carbon, so it's well on the way to splitting."]}, "run_times": ["a search for a fragment's poses with the learned potential PET-MAD (125 atoms): 1,020 s on 16 vCPUs (AMD EPYC).", "a search for a step's saddles with the learned potential PET-MAD (125 atoms): 7,508 s on 16 vCPUs (Intel Xeon).", "rev-vdW-DF2 search for a saddle and its ends in our DFT code, with the learned potential PET-MAD choosing the steps (125 atoms): 8,134 s on 16 vCPUs (AMD EPYC).", "rev-vdW-DF2 relaxation of a slab in our DFT code (100 atoms): 89 s on 16 vCPUs (AMD EPYC).", "rev-vdW-DF2 single point on a slab in our DFT code, with a search for lower electronic states, 2 runs (100 atoms): 181 to 1,308 s each on 16 vCPUs (AMD EPYC, Intel Xeon).", "r²SCAN+rVV10 single point on a slab in our DFT code, with a search for lower electronic states, 2 runs (100 to 125 atoms): 392 to 1,417 s each on 16 vCPUs (AMD EPYC, Intel Xeon).", "optB88-vdW single point on a slab in our DFT code, with a search for lower electronic states, 2 runs (100 to 125 atoms): 136 to 369 s each on 16 vCPUs (AMD EPYC, Intel Xeon).", "RPBE single point on a slab in our DFT code, with a search for lower electronic states, 2 runs (100 to 125 atoms): 123 to 161 s each on 16 vCPUs (AMD EPYC, Intel Xeon).", "searches for saddles and their ends with a learned potential, and not DFT (125 atoms): 51 s on one shared H100.", "rev-vdW-DF2 relaxation of a held top in our DFT code, with the learned potential PET-MAD choosing the steps (125 atoms): 342 s on 16 vCPUs (AMD EPYC).", "a run of our DFT code that needed more memory (125 atoms): 763 s on 16 vCPUs (Intel Xeon).", "rev-vdW-DF2 single point on a slab in our DFT code, with a search for lower electronic states (125 atoms): 483 s on 32 vCPUs (AMD EPYC).", "rev-vdW-DF2 force constants of an adsorbate by finite differences in our DFT code, 5 runs (125 atoms): 1,609 to 3,170 s each on 16 vCPUs (AMD EPYC, Intel Xeon)."]}